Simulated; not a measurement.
{"formula": "Sr7GeN6", "space_group": "Pbcn", "property": "point defect", "of": {"defect": "Sb on Ge's site"}, "method": {"name": "DD-RSH-CAM supercell at one k-point, with the atoms held where r²SCAN left them after a search in PBEsol, and corrected for its size", "program": "VASP 6.6.1, with our DFT code for the band gap and the permittivities, and pydefect 0.10.1 for the correction", "known_error": "Seventeen donors' levels were 0.19 eV from measured ones on average, but the six deeper than 0.1 eV were 0.4 off and the worst 1.7."}, "notes": ["Charges from +1 to −1 were calculated, in a supercell of 112 atoms whose images lie 13.1 Å apart. There, at one mean-value k-point, away from Γ, VASP relaxed eleven defect structures with PBEsol, and then, with r²SCAN, the best at each charge that the defect held. A relaxation stops, often at its first step in the second functional, once it is predicted to gain under 4 meV more in the first or 8 meV in the second, and that gain is counted. One that runs out of steps may have up to 50 meV left. The size correction (after Kumagai and Oba) uses a static permittivity of 17 to 20 by axis.", "Only the nearest neighbours are listed, so longer bonds may be left out.", "A shallow level's depth isn't the hybrid's own, since the model takes its mass and permittivity from the study in r²SCAN.", "The remaining notes are on the crystal's structure and ground state.", "The gap in r²SCAN is typically 20 to 30% too narrow, by our tests."], "values": {"host_band_gap_eV": 2.51, "stable_charges": [1, 0], "transition_levels": [{"charges": "+1/0", "above_valence_band_eV": 2.5, "below_conduction_band_eV": 0.01, "kind": "shallow donor"}]}, "structure": {"cell": {"a": 11.555, "b": 6.565, "c": 13.832}, "sites": [["Sr", "4c", 0, 0.0624, 0.25], ["Sr", "8d", 0.0383, 0.2367, 0.5211], ["Sr", "8d", 0.205, 0.3914, 0.1228], ["Sr", "8d", 0.2253, 0.3555, 0.8741], ["Ge", "4c", 0, 0.5725, 0.25], ["N", "8d", 0.0448, 0.4043, 0.3559], ["N", "8d", 0.1264, 0.2572, 0.7091], ["N", "8d", 0.1661, 0.0945, 0.9975]], "relaxed_in": "r²SCAN", "starting_structure": "a measured one from the Crystallography Open Database"}, "ground_state": {"method": "r²SCAN", "program": "our DFT code", "energy_above_hull_meV_per_atom": 0, "magnetic_order": "none"}, "notes_on_the_results": {"notes": ["VASP then ran DD-RSH-CAM on three of the defect's structures and on the perfect cell, with the atoms held. Those are the states that were stable in r²SCAN or might become so, and the hybrid hasn't tested any other charge. The valence-band top is the perfect cell's highest level, moved by r²SCAN's step from its k-point to the true top, and the gap of 2.5 eV is DD-RSH-CAM's by our DFT code. DD-RSH-CAM's share of exact exchange falls from 100% at short range to 17% at long range, which is the inverse of the crystal's electronic permittivity, and is half way between at 0.4 Å.", "As the Fermi level rises through the gap, the defect's charge goes from +1 to 0. (+1/0) is shallow: no deeper state of its electron was found, and a hydrogen-like model with a calculated band mass of 0.31 free-electron masses binds it by roughly 0.012 eV. No negative state was found to be stable in the gap (though the crossing (+1/−1) lies only 0.29 eV inside the conduction band).", "Counting from the valence-band top, the study from r²SCAN's energies, in HSE06's gap of 2.2 eV, has (+1/0) shallow, about 0.012 eV from the conduction-band bottom by a hydrogen-like model.", "At a charge of +1, it has 4 N at 2.01 Å, where Ge had 4 N at 1.92 Å.", "In DD-RSH-CAM some of the charge is in a band at a charge of 0, so that state is left out.", "At a charge of −1 the extra electrons spread widely from each of the search's usual starting structures that settled in PBEsol, whose conduction band lies too low. So four distorted starting structures were relaxed again at a k-point where that band lies 0.57 eV higher. The lowest structure that kept those electrons localised was relaxed in r²SCAN at the usual k-point, and kept them there too.", "These further numbers aren't settled. A state at a charge of 0 isn't counted, since some of the charge is in a band. If it is counted, then by DD-RSH-CAM's own states, at +1, 0 and −1, (+1/0) lies 0.11 eV inside the conduction band. The energy of so spread an electron depends on the cell. At its one k-point, the perfect crystal's lowest empty level lies 0.48 eV above the conduction-band bottom, and the electron gains up to 0.24 eV by exchange with itself."]}, "run_times": {"this_property": ["Our DFT code, r²SCAN DFPT permittivity and Born charges with their ground state (56 atoms, 16 k-points, further k-points of its own for the field's response): 2.4 min on 16 vCPUs (AMD EPYC).", "Our DFT code, RPA@r²SCAN dielectric matrix at one q-point with its ground state (56 atoms, 2 k-points, 4,378 empty bands, 100 eV screening cutoff): 16 min on 16 vCPUs (AMD EPYC).", "Our DFT code, DD-RSH-CAM single point (56 atoms, 6 k-points): 4.8 min on 32 vCPUs (AMD EPYC).", "Our DFT code, DD-RSH-CAM's screened stand-in single point with band energies (56 atoms, 6 k-points, bands at 1 k-point): 5.7 min on 32 vCPUs (AMD EPYC).", "Our DFT code, r²SCAN single point (56 atoms, 8 k-points): 30 s on 4 vCPUs (AMD EPYC).", "Our DFT code, HSE06 single point with band energies (56 atoms, 6 k-points, bands at 1 k-point): 3.9 min on 32 vCPUs (AMD EPYC).", "Our DFT code, r²SCAN single point with band energies (56 atoms, 45 k-points, bands at 4 k-points): 21 s on 16 vCPUs (AMD EPYC).", "Our DFT code, r²SCAN DFPT Γ-point phonons, permittivity and Born charges with their ground state (56 atoms, 16 k-points, further k-points of its own for the field's response): 6.5 min on 16 vCPUs (AMD EPYC).", "pydefect, finite-size charge corrections, 14 runs: 2 to 4 s each on 4 vCPUs (AMD EPYC), summing to 34 s.", "Its runs, timed or not, include those on the perfect crystal, and the semilocal search for the defect's structures."]}}